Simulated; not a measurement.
{"formula": "GeSi3O8", "space_group": "P3_221", "property": "core-level binding energy in X-ray photoemission", "of": {"line": "Ge 3d5/2"}, "method": {"name": "HSE06 without the valence electrons' spin–orbit coupling, with a core electron taken out of one atom in a supercell of 72 atoms, and the valence electrons relaxed (ΔSCF)", "program": "dft", "known_error": "In our tests without moments, this calculation in HSE06 put 15 measured lines of elements past Ti too low by 0.4 to 2.8 eV, so only differences between one element's crystals should be set against measurements."}, "notes": ["The hole leaves the supercell charged. The DFT code adds 0.84 eV for its periodic images, with the electrons' permittivity of 2.5 that it gives in r²SCAN.", "Counted from the valence band's top, an energy tells as much of that top as of the atom's charge, and a spectrum that is counted from the Fermi level would lie higher.", "The energies are the calculation's own, with no measured line to set their scale. In the supercell, the DFT code's search for a lower state of the electrons was off. Satellites, vibrations and surfaces are left out.", "The remaining notes are on the crystal's structure and ground state.", "The gap in r²SCAN is typically 20 to 30% too narrow, by our tests."], "structure": {"cell": {"a": 9.877, "c": 5.465}, "sites": [["Ge", "3a", 0.2359, 0, "2/3"], ["Si", "3a", 0.7296, 0, "2/3"], ["Si", "6c", 0.232, 0.5026, 0.6811], ["O", "6c", 0.0582, 0.8527, 0.5585], ["O", "6c", 0.0658, 0.3701, 0.5717], ["O", "6c", 0.1408, 0.7072, 0.2306], ["O", "6c", 0.2095, 0.6407, 0.7957]], "relaxed_in": "r²SCAN", "starting_structure": "an ordered model of a disordered alloy, made by putting other elements into a structure from the Materials Project or the Crystallography Open Database and relaxing it with the learned potential PET-OMat"}, "values": {"binding_energy_from_the_valence_band_top_eV": 28.59, "counted_from": "the valence band's top"}, "ground_state": {"method": "r²SCAN", "program": "dft", "energy_above_hull_meV_per_atom": 22, "magnetic_order": "none"}, "notes_on_the_results": {"notes": ["The same calculation in plain r²SCAN gives 30.26 eV. Part of that difference is the core's own, and alike in all of the element's crystals."]}, "run_times": {"this_property": ["HSE06 single point (36 atoms, 18 k-points): 27 s on 16 vCPUs (AMD EPYC).", "r²SCAN DFPT permittivity and Born charges with their ground state (36 atoms, 36 k-points, 36-point k-mesh for the density and further k-points of its own for the field's response): 32 s on 16 vCPUs (AMD EPYC).", "pydefect, image-charge correction: 2 s on 4 vCPUs (AMD EPYC).", "HSE06 ΔSCF core-level binding energy from a ground state and a spin-polarised core-hole run (72 atoms, 9 k-points): 13 min on 32 vCPUs (AMD EPYC).", "r²SCAN single point (36 atoms, 18 k-points): 18 s on 4 vCPUs (AMD EPYC).", "r²SCAN ΔSCF core-level binding energy from a ground state and a spin-polarised core-hole run (72 atoms, 9 k-points): 64 s on 16 vCPUs (AMD EPYC).", "Together these used 7.6 vCPU-hours."]}}